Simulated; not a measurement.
{"formula": "SrIn4", "space_group": "C2/m", "property": "phonon-limited electrical resistivity", "method": {"name": "An attempt at harmonic phonons and their coupling to the electrons by linear response in r²SCAN, without spin–orbit coupling", "program": "dft", "known_error": "In our tests, several metals that have been made had an imaginary phonon in PBEsol, and of the 48 that didn't, three had one in r²SCAN."}, "structure": {"cell": {"a": 12.348, "b": 5.134, "c": 9.956, "beta": 115.39}, "sites": [["Sr", "4i", 0.1597, 0, 0.2143], ["In", "4i", 0.1479, 0, 0.562], ["In", "4i", 0.1648, 0, 0.8656], ["In", "4i", 0.4273, 0, 0.5918], ["In", "4i", 0.4306, 0, 0.0852]], "relaxed_in": "r²SCAN", "starting_structure": "a calculated one from the Materials Project"}, "values": {"resistivity_300K_microohm_cm": null}, "ground_state": {"method": "r²SCAN", "program": "dft", "energy_above_hull_meV_per_atom": 0, "magnetic_order": "none"}, "notes_on_the_results": {"notes": ["No value is given. In r²SCAN it has an imaginary harmonic phonon, of 1.6i meV at Γ, which is small enough to be an error of the meshes or the functional. In that phonon, In has 100% of the atoms' mean square displacement. That displacement is 100% along b. Of the mean square motion between In and its nearest neighbours (In), 1% is along the bonds and the rest across them. No larger mesh was tried, by our limits on a calculation's memory and time. For the linear response, the crystal was first relaxed again in r²SCAN, where its volume is 0.2% smaller."]}, "run_times": {"this_property": ["r²SCAN single point (10 atoms, 30 k-points): 11 s on 4 vCPUs (Intel Xeon).", "r²SCAN single point (10 atoms, 375 k-points): 17 s on 16 vCPUs (Intel Xeon).", "r²SCAN relaxation (10 atoms, 144 k-points, 7 steps): 14 s on 16 vCPUs (AMD EPYC).", "r²SCAN DFPT electron–phonon coupling with its ground state, Boltzmann resistivity and Eliashberg equations, completed despite an imaginary phonon (10 atoms, 243 k-points, 9-point q-mesh, 4,608-point fine k- and q-mesh): 50 min on 60 vCPUs (Intel Xeon).", "Together these used 50 vCPU-hours."]}}